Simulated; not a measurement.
{"formula": "CaBiCoO5", "space_group": "P2_1/c", "property": "orbital make-up of the electronic states", "method": {"name": "r²SCAN+U (U = 2.3 eV on Co), with Löwdin's projections of the states", "program": "our DFT code", "known_error": "In our tests on eleven compounds of Cr to Ni, VASP's U, which acts on other orbitals than our DFT code's, gave the d states 1 to 9 points more of the valence edge, in one made the lowest empty state another band's, and moved the d states' centre up by up to 0.4 eV and the anion's p down by up to 0.6 in the five where those were compared, while another choice of orbitals often changes a share by 10 to 60% of itself."}, "notes": ["Our DFT code projects the states on free atoms' orbitals, made orthogonal by Löwdin's method, and our own script averages over energy, so counts and shares are approximate.", "A shell's centre is the mean energy of the middle 80% of its filled states, over all its element's atoms, and its marks are the means around their 10% and 90% points. Its count includes its share of the bonds, so a formally empty shell has one too.", "What a shell has below the lowest energy that is counted, as in the 2s bands of N, O and F, is left out, so its count can be short.", "Energies are from the valence-band top, and states are counted down to −12 eV, or −17 for Bi 6s. A shell may have gaps between its marks, so its centre is a mean and needn't be a level. Weight in a distant band can pull a mark far out, and the centre too.", "The U lowers the filled states of the shell that it acts on and raises the empty ones, so these figures depend on its size.", "The shares of the highest filled and the lowest empty state are means over any states that are degenerate with them. Those within 0.3 eV can differ, since a flatter band nearby can outweigh that state.", "The rest of the states lies in shells that aren't named, such as most elements' outer s, or in no orbital, as between the atoms. Most metals' empty p shells aren't projected on, so their neighbours' counts and shares take in part of that weight.", "The empty d shell of Ca is projected on for the shares, and not for the counts.", "The d shell of Ca is wide enough to take in part of the neighbours' states, so its weight in the filled states can be too high.", "These states are calculated without spin–orbit coupling, which would split Bi 6p.", "The remaining notes are on the crystal's structure and ground state.", "In our tests on oxides, the gap in r²SCAN with a U missed measured ones by 0.5 eV on average, and was about as often too wide as too narrow.", "r²SCAN+U can choose the wrong magnetic order, or give one to a crystal that really has none."], "caution": "The crystal's structure or ground state is in some doubt; see the notes after the results.", "structure": {"cell": {"a": 5.816, "b": 10.404, "c": 8.397, "beta": 106.98}, "sites": [["Ca", "4e", 0.0304, 0.0987, 0.1808], ["Bi", "4e", 0.4901, 0.1017, 0.8465], ["Co", "4e", 0.3847, 0.6176, 0.0561], ["O", "4e", 0.2197, 0.7219, 0.5252], ["O", "4e", 0.2412, 0.5249, 0.1897], ["O", "4e", 0.2826, 0.044, 0.0129], ["O", "4e", 0.3434, 0.556, 0.845], ["O", "4e", 0.3393, 0.2173, 0.3257]], "relaxed_in": "r²SCAN+U (U = 2.3 eV on Co)", "starting_structure": "a calculated one from the Materials Project"}, "values": {"filled_shells": {"Bi 6s": {"electrons_per_atom": 1.0, "centre_eV": -8.96, "lower_mark_eV": -9.4, "upper_mark_eV": -6.8}, "Bi 6p": {"electrons_per_atom": 1.1, "centre_eV": -4.04, "lower_mark_eV": -5.5, "upper_mark_eV": -2.4}, "Co 3d": {"electrons_per_atom": 6.8, "centre_eV": -4.33, "lower_mark_eV": -6.3, "upper_mark_eV": -0.9}, "O 2p": {"electrons_per_atom": 5.1, "centre_eV": -2.24, "lower_mark_eV": -4.9, "upper_mark_eV": -0.7}}, "shares_within_0.3_eV_of_the_valence_band_top_percent": {"O 2p": 77, "Co 3d": 18, "Ca 3d": 1, "Bi 6p": 1, "the rest": 2}, "shares_within_0.3_eV_of_the_conduction_band_bottom_percent": {"Co 3d": 46, "O 2p": 33, "Bi 6s": 12, "Ca 3d": 1, "the rest": 7}, "shares_of_the_highest_filled_state_percent": {"O 2p": 80, "Co 3d": 16, "Ca 3d": 1, "the rest": 2}, "shares_of_the_lowest_empty_state_percent": {"O 2p": 43, "Bi 6s": 19, "Co 3d": 11, "Ca 3d": 1, "the rest": 25}}, "ground_state": {"method": "r²SCAN+U", "program": "our DFT code", "energy_above_hull_meV_per_atom": 113, "magnetic_order": "antiferromagnetic", "kind_of_order_is_decided_in_this_method": false}, "notes_on_the_results": {"notes": ["The remaining notes are on the crystal's structure and ground state.", "The electrons with a U may settle in several states, and this is the lowest that a search found in this cell."]}, "run_times": {"this_property": ["Our DFT code, r²SCAN+U single point with density of states, 2 runs (32 atoms, 45 k-points, 420-point k-mesh for the density of states, spin-polarised): 4.7 to 5.0 min each on 16 vCPUs (AMD EPYC).", "Of these, the runs added for the analysis of the shells (methods run: r²SCAN+U) used 75 vCPU-minutes.", "Of these, the runs added for the analysis of the band edges (methods run: r²SCAN+U) used 80 vCPU-minutes.", "A calculation may also rest on runs that weren't added for it."]}}